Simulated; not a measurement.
{"formula": "Li3Pa2USe6", "space_group": "C2/m", "property": "Bader charges", "method": {"name": "r²SCAN, with Bader's analysis of the density", "program": "our DFT code", "known_error": "In our tests on over 100 crystals, our DFT code's and VASP's mean charges of an element differed by 0.01 e in the median, and by about 0.3 e at most, in perchlorates, where our DFT code's match a calculation with all the electrons."}, "notes": ["A Bader charge is not an oxidation state: in a salt it's usually smaller, and in an alloy it also counts how the atoms share the space.", "Our own script averages the atoms' charges, and gives any maximum of the density on a bond between two like atoms of a non-metal or metalloid to those atoms.", "Electrons between the atoms, as in an electride, count as an atom's unless the density has a maximum there.", "The values leave out spin–orbit coupling.", "The remaining notes are on the crystal's structure and ground state.", "Few compounds of Pa have been made, so a missing competing phase is likelier than usual.", "A partly filled 5f shell has several states in r²SCAN, and a calculation can end in one that is up to 0.1 eV per atom above the lowest, with another gap and another ranking of the magnetic orders.", "The ground state's moments on protactinium and uranium are the spins alone, without the orbital moments that spin–orbit coupling brings. The real moments on protactinium and uranium, and their order, may be quite different, or they may vanish.", "r²SCAN puts the filled 5f levels of protactinium and uranium too high and the empty ones too low, which can close a gap.", "r²SCAN can give a metal moments that are too large, or that the real one lacks, and can choose the wrong order."], "caution": "The crystal's structure or ground state is in some doubt; see the notes after the results.", "structure": {"cell": {"a": 17.888, "b": 4.015, "c": 8.191, "beta": 104.34}, "sites": [["Li", "2a", 0, 0, 0], ["Li", "4i", 0.3318, 0, 0.6626], ["Pa", "4i", 0.3238, 0, 0.1447], ["U", "2c", 0, 0, 0.5], ["Se", "4i", 0.1577, 0, 0.1033], ["Se", "4i", 0.169, 0, 0.5886], ["Se", "4i", 0.5056, 0, 0.7606]], "relaxed_in": "r²SCAN", "starting_structure": "a calculated one from the Alexandria database"}, "values": {"mean_charges_e": {"Li": 0.91, "Pa": 1.73, "U": 1.8, "Se": -1.33}, "mean_basin_volumes_Å3": {"Li": 4.0, "Pa": 22.8, "U": 22.0, "Se": 34.2}}, "ground_state": {"method": "r²SCAN", "program": "our DFT code", "energy_above_hull_meV_per_atom": 29, "magnetic_order": "antiferromagnetic", "kind_of_order_is_decided_in_this_method": false}, "notes_on_the_results": {"notes": ["The remaining notes are on the crystal's structure and ground state.", "The magnetic order is undecided, since the lowest states are too close to rank with confidence."]}, "run_times": {"this_property": ["Our DFT code, r²SCAN single point with Bader charges (24 atoms, 144 k-points, spin-polarised): 94 s on 16 vCPUs (AMD EPYC)."]}}